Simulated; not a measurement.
{"formula": "Ba2CaWO6", "space_group": "Fm-3m", "property": "orbital make-up of the electronic states", "method": {"name": "r²SCAN, with Löwdin's projections of the states", "program": "our DFT code", "known_error": "In our tests on 61 crystals, our DFT code and VASP agreed within 0.05 eV on a centre and 1 point on a share nine times in ten, but another choice of orbitals often changes a share by 10 to 60% of itself, and typically moves a centre by 0.1 eV, or by 0.3 for an early metal's d and 0.7 for a metal's p."}, "notes": ["Our DFT code projects the states on free atoms' orbitals, made orthogonal by Löwdin's method, and our own script averages over energy, so counts and shares are approximate.", "A shell's centre is the mean energy of the middle 80% of its filled states, over all its element's atoms, and its marks are the means around their 10% and 90% points. Its count includes its share of the bonds, so a formally empty shell has one too.", "What a shell has below the lowest energy that is counted, as in the 2s bands of N, O and F, is left out, so its count can be short.", "Energies are from the valence-band top, and states are counted down to −12 eV, or −17 for Ba 5p. A shell may have gaps between its marks, so its centre is a mean and needn't be a level. Weight in a distant band can pull a mark far out, and the centre too.", "The shares of the highest filled and the lowest empty state are means over any states that are degenerate with them. Those within 0.3 eV can differ, since a flatter band nearby can outweigh that state.", "The rest of the states lies in shells that aren't named, such as most elements' outer s, or in no orbital, as between the atoms. Most metals' empty p shells aren't projected on, so their neighbours' counts and shares take in part of that weight.", "The empty d shells of Ba and Ca are projected on for the shares, and not for the counts.", "The d shells of Ba and Ca are wide enough to take in part of the neighbours' states, so their weight in the filled states can be too high.", "These states are calculated without spin–orbit coupling, which would split Ba 5p and W 5d.", "The remaining notes are on the crystal's structure and ground state.", "In a wide-gap oxide of Ti, V, Nb, Ta, Mo or W, the gap in r²SCAN is typically 0 to 15% below the measured edge of absorption, by our tests."], "structure": {"cell": {"a": 8.405}, "sites": [["Ba", "8c", 0.25, 0.25, 0.25], ["Ca", "4a", 0, 0, 0], ["W", "4b", 0.5, 0.5, 0.5], ["O", "24e", 0.2711, 0, 0]], "relaxed_in": "r²SCAN", "starting_structure": "a calculated one from the Materials Project"}, "values": {"filled_shells": {"Ba 5p": {"electrons_per_atom": 5.9, "centre_eV": -10.82, "lower_mark_eV": -11.0, "upper_mark_eV": -10.3}, "W 5d": {"electrons_per_atom": 3.1, "centre_eV": -3.86, "lower_mark_eV": -4.3, "upper_mark_eV": -3.5}, "O 2p": {"electrons_per_atom": 5.1, "centre_eV": -1.82, "lower_mark_eV": -4.0, "upper_mark_eV": -0.4}}, "shares_within_0.3_eV_of_the_valence_band_top_percent": {"O 2p": 97, "Ba 5d": 2, "the rest": 1}, "shares_within_0.3_eV_of_the_conduction_band_bottom_percent": {"W 5d": 60, "O 2p": 15, "Ba 5d": 11, "Ca 3d": 10, "the rest": 3}, "shares_of_the_highest_filled_state_percent": {"O 2p": 99, "the rest": 1}, "shares_of_the_lowest_empty_state_percent": {"W 5d": 63, "Ba 5d": 13, "Ca 3d": 11, "O 2p": 10, "the rest": 3}}, "ground_state": {"method": "r²SCAN", "program": "our DFT code", "energy_above_hull_meV_per_atom": 0, "magnetic_order": "none"}, "notes_on_the_results": {"notes": ["The highest energy at which Ba 5p holds most of the states is −10.59 eV, and the next band begins 6.00 eV above that."]}, "run_times": {"this_property": ["Our DFT code, r²SCAN single point with density of states, 2 runs (10 atoms, 5×5×5 k-mesh, 12×12×12 k-mesh for the density of states): 6 s each on 16 vCPUs (AMD EPYC).", "Of these, the runs added for the analysis of the shells (methods run: r²SCAN) used 96 vCPU-seconds.", "Of these, the runs added for the analysis of the band edges (methods run: r²SCAN) used 96 vCPU-seconds.", "A calculation may also rest on runs that weren't added for it."]}}